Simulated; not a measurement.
{"material": "amorphous SiO₂/largely crystalline HfO₂ with an oxide layer of 50% C and 50% Sr", "family": "dipole layers between amorphous silica and largely crystalline hafnia", "design": {"dopant": "C", "codopant": "Sr", "share": 50}, "added_cations_1e14_per_cm2": {"C": 3.63, "Sr": 3.63}, "method": "Learned potentials made this structure. NEP89 quenched the two films, and PET-MAD relaxed them, and then, with every mass set to 25 u, melted the middle of the stack at 5000 K, held it at 3200 K for 4.5 ps, cooled it to 1400 K in 9 ps and then to 100 K, and relaxed it. r²SCAN at 500 eV (PAW, Γ point, dipole correction) then relaxed it for up to 12 steps, towards 0.12 eV/Å. Atoms tagged 0 stayed where the potentials put them, and those tagged 2 moved as one body. The undoped stacks' and crystalline oxides' values were calculated beforehand in the DFT code, with the same PAW files. A threshold shift is the vacuum step of a blank, which is the same stack with a layer of HfO₂, less this stack's. In trials with C alone, no chain of bonds joined the silica to the hafnia in 12 of 16 cells. The shift of such a cell is that of two separate faces with the oxide between them, and not of a bonded gate stack. About half of the carbon was free CO₂.", "check_against_measurements": "This method missed its check: for six elements, differences between mean shifts were 0.32 V off, where 0.25 was allowed and predicting no change gives 0.44. That supports a large change's direction, and not its size. The other quantities are unchecked. No measured shift was compared for C. Measured with Sr alone, in other stacks: the most negative of five caps of unknown dose (Kirsch et al., Applied Physics Letters, 2008), whose shifts were 0.25 to 0.6 V in size (Sivasubramani et al., VLSI Symposium 2007).", "limits": "There is no silicon channel, gate metal or fixed charge, and the layer was put at the interface by hand. The potentials have no explicit long-range electrostatics. PET-MAD's energies favour large dipoles more than r²SCAN's do, so it probably exaggerates differences between layers. The slab's free faces can set its gap. The melt's height is fixed by an assumed volume for each oxide, which the added thickness mostly repeats.", "note": "This is one small glass. Its step scatters from glass to glass by 0.6 to 1.2 V, depending on the layer, so only the mean of many is a prediction. A state's shares are as the DFT code divides it among the atoms, and another division would give other shares.", "zero_of_the_shifts": "The blank only adds HfO₂ to HfO₂, which should shift nothing, yet its vacuum step lies 0.26 ± 0.05 V from that of the stack with no layer, for an unknown cause. So the zero of these shifts is unsure by about that much, and those from the blank were mostly more negative than the measured ones.", "threshold_shift_of_all_cells_V": {"mean": -0.908, "standard_error": 0.102, "cells": 125, "mean_from_the_stack_with_no_layer": -0.639}, "r2SCAN": {"vacuum_step_hafnia_less_silica_eV": -0.264, "slab_gap_eV": 3.967, "highest_filled_state_shares": {"O": 0.93, "Si": 0.0, "Hf": 0.06, "Sr": 0.01, "C": 0.0}, "lowest_empty_state_shares": {"O": 0.67, "Si": 0.19, "Hf": 0.05, "Sr": 0.06, "C": 0.03}, "threshold_shift_V": -0.838, "largest_force_left_eV_per_angstrom": 0.414, "dopants": {"C": {"effective_coordination_number": 2.46, "oxygen_bond_angstrom": 1.221, "share_of_its_oxygens_on_Si": 0.1, "share_of_its_oxygens_on_Hf": 0.4}, "Sr": {"effective_coordination_number": 5.28, "oxygen_bond_angstrom": 2.545, "share_of_its_oxygens_on_Si": 0.52, "share_of_its_oxygens_on_Hf": 0.33}}, "Si_O_Si_bridges": 46, "oxygens_on_one_Si": 5, "O_O_bonds": 0}, "structure_from_the_learned_potentials": {"cell_angstrom": [10.5, 10.5, 30.0], "elements": "O Si O Si O O Si Si O Si O Si O O O O Si O O O O Si Si O O O Si O O O O O Si O O O O Si O O O O Si O O Si Si Si O O O Si O O Si O O O O O O Si Si O O O O O Si Si Si Si O O O O O Hf O Hf O Hf O O O O Hf O O O Hf O O O Hf Hf O O O O O Hf O O O Hf O O O O O Hf Hf Hf Hf Hf Hf O O Hf O O O O Hf Hf O Hf O O Hf O Hf O O O O Hf Hf Hf O O O O O O O Sr Sr C O O C O O C O O O Sr O Sr O C", "tags": "11000111100000111010100001100110101010001001010000001100100111111111110012121112111122121221121111122122122212211212212221221212222211112212121111111111111111111111", "positions_angstrom": [[2.81, 10.272, 12.85], [6.909, 1.895, 12.921], [5.775, 4.204, 5.719], [0.482, 7.724, 6.362], [7.397, 4.171, 7.729], [2.843, 3.748, 10.139], [5.655, 10.472, 10.981], [3.716, 8.949, 12.456], [6.921, 3.439, 12.366], [7.151, 4.893, 6.282], [1.87, 5.605, 8.598], [2.647, 4.184, 8.608], [4.549, 8.046, 6.62], [10.038, 4.964, 7.594], [7.044, 2.695, 9.822], [7.04, 5.231, 10.427], [6.211, 6.527, 10.036], [0.224, 9.252, 5.818], [7.346, 7.732, 10.036], [6.677, 8.81, 7.733], [5.737, 1.234, 11.946], [1.114, 0.074, 6.271], [10.056, 5.0, 5.963], [2.691, 8.866, 8.523], [0.391, 0.531, 7.639], [1.031, 4.561, 11.922], [2.505, 3.908, 11.716], [0.072, 7.45, 7.938], [1.223, 1.496, 5.489], [10.321, 6.064, 10.153], [0.406, 0.828, 12.368], [8.544, 4.627, 5.458], [3.024, 9.744, 9.836], [0.797, 4.043, 5.482], [2.548, 2.372, 12.278], [3.434, 2.932, 5.774], [6.972, 10.224, 10.089], [5.918, 7.465, 7.251], [4.088, 4.281, 7.873], [10.306, 6.548, 5.48], [3.512, 7.489, 13.119], [8.363, 1.619, 7.824], [0.286, 5.98, 8.618], [9.142, 3.881, 11.049], [2.669, 10.062, 6.324], [7.52, 3.791, 10.926], [9.507, 0.617, 8.446], [7.537, 9.067, 9.079], [5.611, 6.534, 8.544], [2.092, 7.518, 6.31], [8.942, 9.605, 8.551], [4.738, 3.371, 6.676], [8.315, 1.223, 12.398], [9.693, 0.988, 10.041], [7.131, 2.637, 8.214], [1.788, 3.089, 7.736], [9.526, 6.199, 12.574], [5.706, 2.26, 7.447], [6.842, 6.506, 6.314], [5.776, 6.159, 13.55], [4.478, 10.446, 9.851], [9.486, 0.44, 11.594], [4.523, 6.21, 12.622], [4.994, 6.655, 11.082], [3.563, 4.882, 12.458], [2.94, 8.608, 11.001], [5.279, 9.254, 12.057], [2.029, 0.418, 10.375], [1.955, 0.896, 11.962], [10.049, 5.126, 11.524], [1.808, 2.898, 6.098], [3.081, 8.616, 6.958], [7.309, 5.396, 18.91], [2.051, 8.997, 24.538], [2.151, 2.691, 20.277], [5.551, 8.994, 24.534], [3.71, 0.122, 18.911], [0.323, 6.794, 20.41], [9.008, 7.902, 20.653], [3.802, 2.597, 24.1], [5.646, 2.76, 20.74], [3.905, 1.588, 20.318], [4.4, 9.711, 15.024], [5.558, 5.423, 20.852], [3.804, 4.067, 22.709], [7.304, 4.065, 22.718], [5.596, 4.109, 19.195], [2.06, 6.554, 24.482], [3.726, 8.122, 18.823], [0.301, 4.069, 22.721], [7.301, 2.592, 24.104], [1.996, 5.46, 20.84], [5.542, 0.165, 20.78], [9.051, 6.553, 24.489], [3.773, 6.68, 20.374], [0.343, 1.66, 20.4], [5.498, 10.001, 16.947], [6.598, 9.203, 15.171], [4.396, 2.59, 18.605], [2.055, 3.745, 24.53], [7.305, 1.34, 22.518], [5.502, 9.382, 19.08], [3.81, 6.595, 22.524], [0.294, 1.344, 22.523], [0.2, 5.464, 18.85], [5.554, 5.184, 23.006], [0.299, 9.315, 22.724], [7.304, 6.593, 22.527], [9.027, 2.717, 20.784], [3.8, 9.315, 22.717], [9.049, 3.744, 24.538], [9.019, 4.162, 19.328], [1.898, 4.149, 18.782], [3.803, 7.846, 24.11], [2.139, 9.302, 19.381], [0.301, 7.848, 24.117], [9.051, 5.185, 23.014], [1.976, 0.194, 20.883], [5.553, 1.301, 24.47], [7.302, 7.845, 24.114], [3.8, 1.34, 22.518], [9.181, 0.178, 20.719], [7.304, 9.312, 22.72], [5.553, 6.551, 24.483], [8.936, 9.309, 19.21], [0.3, 2.597, 24.108], [7.403, 2.895, 18.746], [5.552, 10.429, 23.001], [0.304, 6.596, 22.532], [9.049, 8.996, 24.542], [2.05, 10.432, 23.007], [5.549, 3.743, 24.53], [7.246, 6.811, 20.377], [2.076, 7.927, 20.786], [0.879, 7.423, 14.698], [9.06, 5.426, 20.899], [2.05, 1.305, 24.474], [9.05, 10.432, 23.008], [7.314, 1.578, 20.388], [2.054, 5.186, 23.008], [5.712, 4.191, 16.491], [9.048, 1.302, 24.481], [0.782, 0.411, 18.665], [5.522, 7.931, 20.552], [1.076, 0.415, 16.462], [9.223, 7.356, 15.547], [0.058, 2.932, 18.828], [7.464, 7.767, 13.216], [3.399, 1.491, 16.61], [0.32, 0.266, 17.413], [3.816, 5.209, 18.948], [9.304, 9.352, 11.791], [5.474, 9.58, 15.647], [2.209, 3.474, 17.081], [9.58, 10.394, 17.348], [6.665, 4.528, 15.904], [0.326, 8.378, 18.934], [7.648, 4.836, 15.389], [6.684, 1.809, 14.477], [7.487, 0.951, 16.498], [7.283, 0.183, 18.911], [0.63, 7.92, 11.914], [7.291, 8.204, 18.78], [10.307, 7.366, 15.136]]}, "structure_after_r2SCAN": {"cell_angstrom": [10.5, 10.5, 30.0], "elements": "O Si O Si O O Si Si O Si O Si O O O O Si O O O O Si Si O O O Si O O O O O Si O O O O Si O O O O Si O O Si Si Si O O O Si O O Si O O O O O O Si Si O O O O O Si Si Si Si O O O O O Hf O Hf O Hf O O O O Hf O O O Hf O O O Hf Hf O O O O O Hf O O O Hf O O O O O Hf Hf Hf Hf Hf Hf O O Hf O O O O Hf Hf O Hf O O Hf O Hf O O O O Hf Hf Hf O O O O O O O Sr Sr C O O C O O C O O O Sr O Sr O C", "tags": "11000111100000111010100001100110101010001001010000001100100111111111110012121112111122121221121111122122122212211212212221221212222211112212121111111111111111111111", "positions_angstrom": [[2.794, 10.29, 12.844], [6.75, 1.835, 12.737], [5.775, 4.204, 5.719], [0.482, 7.724, 6.362], [7.397, 4.171, 7.729], [2.892, 3.721, 10.122], [5.598, 10.465, 10.803], [3.866, 8.974, 12.589], [6.913, 3.404, 12.315], [7.151, 4.893, 6.282], [1.87, 5.605, 8.598], [2.647, 4.184, 8.608], [4.549, 8.046, 6.62], [10.038, 4.964, 7.594], [7.103, 2.742, 9.815], [7.159, 5.291, 10.459], [6.215, 6.504, 10.019], [0.224, 9.252, 5.818], [7.328, 7.745, 10.042], [6.677, 8.81, 7.733], [5.621, 1.286, 11.688], [1.114, 0.074, 6.271], [10.056, 5.0, 5.963], [2.691, 8.866, 8.523], [0.391, 0.531, 7.639], [1.137, 4.563, 11.878], [2.587, 3.867, 11.708], [0.072, 7.45, 7.938], [1.223, 1.496, 5.489], [10.304, 6.032, 10.137], [0.365, 0.894, 12.356], [8.544, 4.627, 5.458], [3.002, 9.72, 9.855], [0.797, 4.043, 5.482], [2.571, 2.339, 12.272], [3.434, 2.932, 5.774], [6.968, 10.277, 9.989], [5.918, 7.465, 7.251], [4.088, 4.281, 7.873], [10.306, 6.548, 5.48], [3.498, 7.406, 13.021], [8.363, 1.619, 7.824], [0.286, 5.98, 8.618], [9.198, 3.88, 11.137], [2.669, 10.062, 6.324], [7.591, 3.815, 10.925], [9.507, 0.617, 8.446], [7.537, 9.067, 9.079], [5.611, 6.534, 8.544], [2.092, 7.518, 6.31], [8.942, 9.605, 8.551], [4.738, 3.371, 6.676], [8.211, 1.115, 12.392], [9.66, 1.001, 10.04], [7.131, 2.637, 8.214], [1.788, 3.089, 7.736], [9.714, 6.197, 12.602], [5.706, 2.26, 7.447], [6.842, 6.506, 6.314], [5.846, 6.179, 13.481], [4.436, 10.451, 9.681], [9.474, 0.413, 11.582], [4.55, 6.17, 12.603], [4.997, 6.572, 11.042], [3.673, 4.787, 12.461], [2.992, 8.65, 11.06], [5.322, 9.232, 11.832], [1.999, 0.405, 10.371], [1.925, 0.883, 11.95], [10.16, 5.124, 11.521], [1.808, 2.898, 6.098], [3.081, 8.616, 6.958], [7.579, 4.97, 17.908], [2.317, 8.56, 23.503], [2.414, 2.262, 19.229], [5.817, 8.558, 23.499], [3.986, -0.309, 17.938], [0.586, 6.374, 19.383], [9.268, 7.481, 19.626], [4.068, 2.161, 23.065], [5.913, 2.341, 19.7], [4.162, 1.175, 19.286], [4.564, 9.384, 14.224], [5.818, 5.002, 19.819], [4.07, 3.63, 21.674], [7.569, 3.629, 21.683], [5.838, 3.705, 18.164], [2.326, 6.118, 23.448], [4.012, 7.692, 17.819], [0.567, 3.633, 21.686], [7.566, 2.156, 23.07], [2.239, 5.032, 19.803], [5.818, -0.248, 19.781], [9.316, 6.116, 23.454], [4.024, 6.255, 19.357], [0.613, 1.228, 19.366], [5.718, 9.668, 16.051], [6.83, 9.205, 14.214], [4.663, 2.174, 17.56], [2.321, 3.309, 23.495], [7.571, 0.904, 21.484], [5.748, 8.944, 18.154], [4.075, 6.159, 21.489], [0.56, 0.907, 21.488], [0.455, 5.064, 17.801], [5.82, 4.748, 21.971], [0.565, 8.879, 21.689], [7.57, 6.157, 21.492], [9.288, 2.302, 19.75], [4.066, 8.879, 21.682], [9.315, 3.308, 23.503], [9.289, 3.745, 18.298], [2.144, 3.741, 17.746], [4.068, 7.41, 23.076], [2.409, 8.886, 18.342], [0.567, 7.412, 23.083], [9.317, 4.749, 21.979], [2.222, -0.238, 19.849], [5.818, 0.865, 23.435], [7.567, 7.409, 23.079], [4.066, 0.904, 21.483], [9.468, -0.25, 19.672], [7.569, 8.876, 21.685], [5.819, 6.115, 23.449], [9.188, 8.872, 18.185], [0.566, 2.161, 23.073], [7.675, 2.462, 17.69], [5.818, 9.992, 21.966], [0.569, 6.16, 21.497], [9.315, 8.56, 23.507], [2.316, 9.996, 21.972], [5.815, 3.307, 23.496], [7.505, 6.382, 19.364], [2.334, 7.505, 19.746], [1.004, 7.157, 14.882], [9.339, 5.006, 19.863], [2.315, 0.869, 23.44], [9.316, 9.996, 21.973], [7.579, 1.172, 19.387], [2.32, 4.749, 21.973], [5.854, 4.25, 15.764], [9.313, 0.866, 23.446], [1.086, 0.008, 17.611], [5.775, 7.506, 19.593], [1.379, -0.072, 15.407], [9.303, 6.996, 15.602], [0.314, 2.503, 17.788], [7.659, 7.561, 12.682], [3.745, 1.319, 15.43], [0.624, -0.174, 16.37], [4.054, 4.782, 17.953], [9.414, 9.314, 11.743], [5.735, 9.368, 14.802], [2.442, 3.165, 16.012], [9.872, 9.961, 16.318], [6.88, 4.449, 15.238], [0.585, 7.957, 17.898], [7.937, 4.577, 14.79], [6.273, 1.686, 14.23], [7.802, 0.776, 15.767], [7.556, -0.247, 17.93], [0.87, 7.964, 12.256], [7.516, 7.781, 17.787], [10.411, 7.052, 15.269]]}, "run_times": ["melt and quench of 2 cells with the learned potential PET-MAD, 64 runs (164 atoms): 3,120 to 6,365 s each on 4 vCPUs (AMD EPYC, Intel Xeon).", "r²SCAN relaxation, 126 runs (164 atoms): 110 to 1,113 s each on 16 vCPUs (AMD EPYC, Intel Xeon).", "HSE06 single point, 4 runs (164 atoms): 417 to 576 s each on 16 vCPUs (AMD EPYC)."]}